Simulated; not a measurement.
{"formula": "C11H6Fe3N2O8S2", "space_group": "P-1", "property": "relaxed structure and formation energy", "method": {"name": "r²SCAN+rVV10", "program": "dft", "known_error": "On molecular and organic crystals with hydrogen in our tests, none with a Hubbard U, it put 14 formation energies 0.1 eV per atom below their measured enthalpies, and made volumes 5% too small, on average. Its competing phases and elements may have used any of our builds. Put on one zero, their energies agreed within 0.13 meV per atom in nine of ten, but about one magnetic run in fifty ended in another state."}, "notes": ["The hull is built from a list of measured and predicted phases of these elements, in the same method. Most of those were relaxed by a learned potential and then loosely by DFT, which in a few left the potential's cell as it was.", "In our tests the cohesive energies of 22 transition metals missed by 0.4 eV per atom on average, and a compound carries its elements' errors in proportion.", "The cohesive energy is relative to free atoms, and not to free molecules.", "An organic compound can lie far above the hull and still keep, since its bonds change only over high barriers.", "The groups are judged by their atoms' distances, and leave out bonds to metals.", "A label such as Fe1 counts that element's sites, in the structure's order.", "Our list of phases has no other structure of this formula, so none was compared.", "In a crystal of molecules, the gap in r²SCAN+rVV10 was typically 35 to 45% narrower than by G₀W₀ in our tests."], "values": {"formation_energy_eV_per_atom": -0.496, "energy_above_hull_meV_per_atom": 284, "cohesive_energy_eV_per_atom": 5.25, "band_gap_eV": 2.27, "gap_is_direct": true, "least_direct_gap_eV": 2.27, "density_g_per_cm3": 2.1, "volume_Å3_per_atom": 13.02, "magnetic_order": "none", "covalent_groups_of_non_metals_per_formula_unit": {"CO": 8, "C3H6N2": 1}, "dimensions_of_bonding": 0, "is_polar": false, "nearest_neighbours_Å": {"N–H": 1.01, "C–H": 1.08, "C–O": 1.14, "C–N": 1.33, "Fe–C": 1.75, "Fe–S": 2.24}, "neighbours": {"Fe1": "3 C (1 at 1.75, 1 at 1.77 and 1 at 1.78 Å), 2 S at 2.24 Å and 1 Fe at 2.58 Å [FeC₃S₂ square pyramid]", "Fe2": "3 C (2 at 1.76 and 1 at 1.90 Å), 2 S at 2.24 and 2.25 Å and 1 Fe at 2.59 Å [FeC₃S₂ square pyramid]", "Fe3": "3 C (1 at 1.75 and 2 at 1.76 Å), 2 S at 2.26 Å and 2 Fe at 2.58 and 2.59 Å", "C1, C3, C4, C5, C6, C9, C10 and C11": "1 O at 1.14 to 1.15 Å and 1 Fe at 1.75 to 1.78 Å (O–C–Fe 169 to 179°)", "C2": "2 N at 1.33 Å (108° apart) and 1 Fe at 1.90 Å", "C7 and C8": "2 H at 1.08 to 1.09 Å (109° apart), 1 N at 1.47 Å and 1 C at 1.53 Å (N–C–C 101 to 102°)", "O1, O2, O3, O4, O5, O6, O7 and O8": "1 C at 1.14 to 1.15 Å", "N1 and N2": "1 H at 1.01 Å and 2 C at 1.33 to 1.47 Å (C–N–C 112 to 113°)", "H1": "1 N at 1.01 Å, facing 1 S at 2.41 Å (N–H···S 168°)", "H2": "1 N at 1.01 Å, facing 1 S at 2.59 Å (N–H···S 169°)", "H3, H4, H5 and H6": "1 C at 1.08 to 1.09 Å", "S1 and S2": "3 Fe at 2.24 to 2.26 Å"}, "lowest_mixture_of_other_formulas": [{"formula": "NH4HCO3", "space_group": "Pccn", "share_of_atoms": 0.312, "formation_energy_eV_per_atom": -0.965, "structure_is_from": "the Materials Project"}, {"formula": "C", "share_of_atoms": 0.266}, {"formula": "Fe2O3", "space_group": "R-3c", "share_of_atoms": 0.156, "formation_energy_eV_per_atom": -1.735, "structure_is_from": "the Materials Project"}, {"formula": "C3H3O3N3", "space_group": "C2/c", "share_of_atoms": 0.125, "formation_energy_eV_per_atom": -0.711, "structure_is_from": "the Materials Project"}, {"formula": "FeS2", "space_group": "Pnnm", "share_of_atoms": 0.094, "formation_energy_eV_per_atom": -0.57, "structure_is_from": "the Materials Project"}, {"formula": "CO2", "space_group": "Pa-3", "share_of_atoms": 0.047, "formation_energy_eV_per_atom": -1.384, "structure_is_from": "the Materials Project"}], "energy_above_that_mixture_meV_per_atom": 284}, "structure": {"cell": {"a": 8.356, "b": 9.68, "c": 11.651, "alpha": 79.27, "beta": 73.14, "gamma": 68.09}, "sites": [["Fe", "2i", 0.0712, 0.2294, 0.2885], ["Fe", "2i", 0.111, 0.5751, 0.2112], ["Fe", "2i", 0.3482, 0.3094, 0.2019], ["C", "2i", 0.0848, 0.0903, 0.2021], ["C", "2i", 0.1401, 0.3296, 0.7469], ["C", "2i", 0.1411, 0.6854, 0.0733], ["C", "2i", 0.1321, 0.0979, 0.4101], ["C", "2i", 0.1476, 0.6892, 0.2947], ["C", "2i", 0.1605, 0.7002, 0.6593], ["C", "2i", 0.4298, 0.2524, 0.628], ["C", "2i", 0.4342, 0.2114, 0.7608], ["C", "2i", 0.4542, 0.4445, 0.1591], ["C", "2i", 0.4651, 0.2043, 0.0776], ["C", "2i", 0.4794, 0.183, 0.2957], ["O", "2i", 0.0892, 0.0012, 0.1479], ["O", "2i", 0.1598, 0.756, 0.983], ["O", "2i", 0.1686, 0.759, 0.3553], ["O", "2i", 0.1771, 0.0171, 0.489], ["O", "2i", 0.3119, 0.6476, 0.6262], ["O", "2i", 0.4359, 0.9035, 0.6443], ["O", "2i", 0.4522, 0.486, 0.872], ["O", "2i", 0.4584, 0.8661, 0.0029], ["N", "2i", 0.2388, 0.2991, 0.6359], ["N", "2i", 0.2481, 0.2858, 0.8212], ["H", "2i", 0.1884, 0.3381, 0.5623], ["H", "2i", 0.2051, 0.3015, 0.9099], ["H", "2i", 0.4725, 0.0908, 0.785], ["H", "2i", 0.478, 0.3456, 0.589], ["H", "2i", 0.5046, 0.159, 0.573], ["H", "2i", 0.5219, 0.253, 0.7862], ["S", "2i", 0.1065, 0.388, 0.1248], ["S", "2i", 0.1291, 0.3967, 0.365]], "relaxed_in": "r²SCAN+rVV10", "before_relaxation": {"source": "a measured one from the Crystallography Open Database", "space_group": "P-1", "cell": {"a": 8.768, "b": 10.081, "c": 11.855, "alpha": 78.46, "beta": 72.76, "gamma": 67.33}, "sites": [["Fe", "2i", 0.0806, 0.2307, 0.2862], ["Fe", "2i", 0.1085, 0.5669, 0.2129], ["Fe", "2i", 0.344, 0.3097, 0.202], ["C", "2i", 0.1007, 0.0964, 0.1964], ["C", "2i", 0.1352, 0.3407, 0.7437], ["C", "2i", 0.1362, 0.6785, 0.0752], ["C", "2i", 0.1398, 0.096, 0.4071], ["C", "2i", 0.146, 0.6802, 0.2929], ["C", "2i", 0.1462, 0.705, 0.6609], ["C", "2i", 0.4116, 0.2573, 0.6249], ["C", "2i", 0.4199, 0.23, 0.7546], ["C", "2i", 0.4491, 0.4399, 0.1604], ["C", "2i", 0.4582, 0.2074, 0.0769], ["C", "2i", 0.4745, 0.1859, 0.2959], ["O", "2i", 0.1102, 0.0136, 0.1405], ["O", "2i", 0.1545, 0.7497, 0.9883], ["O", "2i", 0.1707, 0.7485, 0.3464], ["O", "2i", 0.181, 0.0131, 0.4822], ["O", "2i", 0.2909, 0.6578, 0.6273], ["O", "2i", 0.4436, 0.8946, 0.6449], ["O", "2i", 0.4648, 0.4924, 0.868], ["O", "2i", 0.4704, 0.8579, 0.0021], ["N", "2i", 0.2294, 0.3129, 0.6354], ["N", "2i", 0.2403, 0.2972, 0.8146], ["H", "2i", 0.184, 0.345, 0.578], ["H", "2i", 0.211, 0.306, 0.889], ["H", "2i", 0.4626, 0.1274, 0.7796], ["H", "2i", 0.4637, 0.3277, 0.5815], ["H", "2i", 0.4667, 0.1687, 0.5862], ["H", "2i", 0.4906, 0.2759, 0.7687], ["S", "2i", 0.1124, 0.3878, 0.125], ["S", "2i", 0.1321, 0.3913, 0.3633]]}}, "measured": ["Measured at 296 K: a = 8.768 Å, b = 10.081 Å, c = 11.855 Å, α = 78.46°, β = 72.76° and γ = 67.33° (Yang et al., Acta Crystallographica C, 2014; COD 2019538). The relaxed volume is 9.3% smaller. In the measured cell, the relaxed fractional coordinates put every atom but H within 0.25 Å of its measured place, and every H within 0.38 Å. A measured place of H is often rough, above all where it was found with X-rays, which hardly see H and put it too near the atom that it is bonded to."], "notes_on_the_results": {"notes": ["DFT reaches this structure both by itself and after a learned potential has taken the relaxation's first steps. No distortion of lower symmetry was looked for, except any that an order of spins or orbitals brings, so the crystal may be unstable against one.", "Its volume ends 9% smaller than in the measured structure from which it began. The calculation leaves out thermal and zero-point expansion.", "The strongest bonds, judged by their lengths, form separate Fe₃C₁₁O₈N₂H₆S₂ groups, and the shortest contact between those is H–S at 2.41 Å. Between atoms other than H it is O–O at 2.91 Å.", "The formation energy is relative to ferromagnetic bcc Fe, graphite, O₂ molecules, N₂ molecules, H₂ molecules and orthorhombic S₈.", "The FeS₂ in the mixture lies 7 meV per atom below its usual form, which is in space group Pa-3 (COD 7700358).", "No moments survive from a start with parallel spins.", "The band gap is direct, at the zone-boundary point k = (0, 0, 0.5). The valence bands are as high at the zone-boundary point k = (0.5, 0.5, 0.5), to within 0.01 eV. The conduction bands are as low at the zone-boundary point k = (0, 0.5, 0.5), to within 0.01 eV. Here k is in the reciprocal axes of the conventional cell."]}, "run_times": {"relaxation_and_ground_state": ["The learned potential PET-OMat, first guess at the structure, which DFT may not use (64 atoms): 23 s on 4 vCPUs (Intel Xeon).", "r²SCAN+rVV10 single point, 2 runs (64 atoms, 12 k-points, spin-polarised): 15 to 35 s each on 16 vCPUs.", "r²SCAN+rVV10 relaxation, 5 runs (64 atoms): from 20 s (60 k-points, 2 steps) to 57 s (12 k-points, 14 steps) on 16 vCPUs, summing to 2.9 min.", "r²SCAN+rVV10 single point with band energies, 2 runs (64 atoms, 12 k-points): 37 s (bands at 55 k-points) and 45 s (bands at 78 k-points) on 16 vCPUs (Intel Xeon).", "Together these used 84 vCPU-minutes."]}}